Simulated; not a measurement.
{"formula": "C24H26O6S2", "space_group": "P-1", "property": "electric field gradients and quadrupole couplings", "method": {"name": "r²SCAN+rVV10", "program": "dft", "known_error": "In our tests on 74 crystals, 83 quadrupole couplings of various elements lay typically 10% from the measured ones, and within 25% four times in five, though small ones can be far off."}, "notes": ["The gradients are for atoms at rest. Vzz is the tensor's principal value of largest size. A coupling is the size of eQVzz/h, for the isotope's tabulated quadrupole moment Q (Stone, IAEA, INDC(NDS)-0833, 2021). A site's number counts its element's sites in the structure's order.", "Our tests had no ²H. Where water or a CH₃, NH₃ or NH₄ group turns, a measured coupling is an average, and can be far smaller.", "The remaining notes are on the crystal's structure and ground state.", "In a crystal of molecules, the gap in r²SCAN+rVV10 was typically 35 to 45% narrower than by G₀W₀ in our tests."], "values": {"sites": {"C1": {"Vzz_1e21_V_per_m2": 2.13, "asymmetry": 0.09}, "C2": {"Vzz_1e21_V_per_m2": 3.03, "asymmetry": 0.1}, "C3": {"Vzz_1e21_V_per_m2": 3.63, "asymmetry": 0.75}, "C4": {"Vzz_1e21_V_per_m2": 2.8, "asymmetry": 0.16}, "C5": {"Vzz_1e21_V_per_m2": 2.87, "asymmetry": 0.18}, "C6": {"Vzz_1e21_V_per_m2": 2.17, "asymmetry": 0.59}, "C7": {"Vzz_1e21_V_per_m2": 3.02, "asymmetry": 0.05}, "C8": {"Vzz_1e21_V_per_m2": 2.59, "asymmetry": 0.46}, "C9": {"Vzz_1e21_V_per_m2": 2.31, "asymmetry": 0.13}, "C10": {"Vzz_1e21_V_per_m2": 2.69, "asymmetry": 0.25}, "C11": {"Vzz_1e21_V_per_m2": 2.65, "asymmetry": 0.28}, "C12": {"Vzz_1e21_V_per_m2": 3.15, "asymmetry": 0.02}, "H1": {"Vzz_1e21_V_per_m2": 2.74, "asymmetry": 0.03, "isotope": "2H", "quadrupole_coupling_size_MHz": 0.189, "highest_NQR_line_MHz": 0.143}, "H2": {"Vzz_1e21_V_per_m2": 2.79, "asymmetry": 0.03, "isotope": "2H", "quadrupole_coupling_size_MHz": 0.193, "highest_NQR_line_MHz": 0.146}, "H3": {"Vzz_1e21_V_per_m2": 2.85, "asymmetry": 0.05, "isotope": "2H", "quadrupole_coupling_size_MHz": 0.197, "highest_NQR_line_MHz": 0.15}, "H4": {"Vzz_1e21_V_per_m2": 2.05, "asymmetry": 0.16, "isotope": "2H", "quadrupole_coupling_size_MHz": 0.142, "highest_NQR_line_MHz": 0.112}, "H5": {"Vzz_1e21_V_per_m2": 2.83, "asymmetry": 0.07, "isotope": "2H", "quadrupole_coupling_size_MHz": 0.196, "highest_NQR_line_MHz": 0.15}, "H6": {"Vzz_1e21_V_per_m2": 2.84, "asymmetry": 0.03, "isotope": "2H", "quadrupole_coupling_size_MHz": 0.196, "highest_NQR_line_MHz": 0.148}, "H7": {"Vzz_1e21_V_per_m2": 2.91, "asymmetry": 0.05, "isotope": "2H", "quadrupole_coupling_size_MHz": 0.201, "highest_NQR_line_MHz": 0.153}, "H8": {"Vzz_1e21_V_per_m2": 2.89, "asymmetry": 0.07, "isotope": "2H", "quadrupole_coupling_size_MHz": 0.2, "highest_NQR_line_MHz": 0.153}, "H9": {"Vzz_1e21_V_per_m2": 2.84, "asymmetry": 0.07, "isotope": "2H", "quadrupole_coupling_size_MHz": 0.196, "highest_NQR_line_MHz": 0.151}, "H10": {"Vzz_1e21_V_per_m2": 2.78, "asymmetry": 0.07, "isotope": "2H", "quadrupole_coupling_size_MHz": 0.192, "highest_NQR_line_MHz": 0.148}, "H11": {"Vzz_1e21_V_per_m2": 2.79, "asymmetry": 0.04, "isotope": "2H", "quadrupole_coupling_size_MHz": 0.193, "highest_NQR_line_MHz": 0.147}, "H12": {"Vzz_1e21_V_per_m2": 2.67, "asymmetry": 0.02, "isotope": "2H", "quadrupole_coupling_size_MHz": 0.185, "highest_NQR_line_MHz": 0.14}, "H13": {"Vzz_1e21_V_per_m2": 2.66, "asymmetry": 0.04, "isotope": "2H", "quadrupole_coupling_size_MHz": 0.184, "highest_NQR_line_MHz": 0.14}, "O1": {"Vzz_1e21_V_per_m2": 12.3, "asymmetry": 0.15, "Vzz_axis": "at 47° to the line to its nearest atom, an H", "isotope": "17O", "quadrupole_coupling_size_MHz": 7.59, "highest_NQR_line_MHz": 2.27}, "O2": {"Vzz_1e21_V_per_m2": 16.7, "asymmetry": 0.15, "Vzz_axis": "towards a neighbouring S", "isotope": "17O", "quadrupole_coupling_size_MHz": 10.4, "highest_NQR_line_MHz": 3.09}, "O3": {"Vzz_1e21_V_per_m2": -14.4, "asymmetry": 0.19, "Vzz_axis": "at 89° to its shortest bond (to C)", "isotope": "17O", "quadrupole_coupling_size_MHz": 8.89, "highest_NQR_line_MHz": 2.65}, "S": {"Vzz_1e21_V_per_m2": -20.3, "asymmetry": 0.36, "isotope": "33S", "quadrupole_coupling_size_MHz": 34.1, "highest_NQR_line_MHz": 17.4}}}, "structure": {"cell": {"a": 6.479, "b": 8.462, "c": 10.301, "alpha": 97.56, "beta": 97.71, "gamma": 95.52}, "sites": [["C", "2i", 0.0233, 0.2506, 0.044], ["C", "2i", 0.1389, 0.528, 0.6873], ["C", "2i", 0.1845, 0.0407, 0.6701], ["C", "2i", 0.1836, 0.6646, 0.63], ["C", "2i", 0.3009, 0.4543, 0.7484], ["C", "2i", 0.3413, 0.0102, 0.5791], ["C", "2i", 0.397, 0.134, 0.5094], ["C", "2i", 0.3915, 0.7294, 0.6329], ["C", "2i", 0.3986, 0.7964, 0.0092], ["C", "2i", 0.4474, 0.349, 0.309], ["C", "2i", 0.4449, 0.8716, 0.5698], ["C", "2i", 0.4917, 0.4854, 0.2515], ["H", "2i", -0.0093, 0.798, 0.8644], ["H", "2i", -0.002, 0.6223, 0.9454], ["H", "2i", -0.0225, 0.4773, 0.6837], ["H", "2i", 0.0534, 0.845, 0.3067], ["H", "2i", 0.0577, 0.7203, 0.58], ["H", "2i", 0.1731, 0.2297, 0.012], ["H", "2i", 0.2646, 0.3487, 0.7941], ["H", "2i", 0.2858, 0.3007, 0.3079], ["H", "2i", 0.3207, 0.2421, 0.5226], ["H", "2i", 0.3651, 0.5463, 0.2086], ["H", "2i", 0.3907, 0.6659, -0.0017], ["H", "2i", 0.3925, 0.8376, 0.9128], ["H", "2i", 0.4624, 0.146, 0.9235], ["O", "2i", 0.0354, 0.121, 0.6218], ["O", "2i", 0.1731, 0.7697, 0.2004], ["O", "2i", 0.1989, 1.0026, 0.7817], ["S", "2i", 0.1776, 0.8577, 0.0809]], "relaxed_in": "r²SCAN+rVV10", "starting_structure": "a measured one, of the deuterated compound, from the Crystallography Open Database"}, "ground_state": {"method": "r²SCAN+rVV10", "program": "dft", "energy_above_hull_meV_per_atom": 170, "magnetic_order": "none"}, "notes_on_the_results": {"notes": ["By Löwdin's projections, O1's p orbital along the axis of Vzz holds 1.37 electrons, and the two across it 1.73 each on average; O2's p orbital along the axis of Vzz holds 1.36 electrons, and the two across it 1.81 each on average; O3's p orbital along the axis of Vzz holds 1.83 electrons, and the two across it 1.49 each on average. These counts move charge from anions to cations, so they compare only between sites with like neighbours, and to about 0.03 electron. In our tests such counts followed large changes of a gradient, but not always those of about 10%.", "The remaining notes are on the crystal's structure and ground state.", "Its volume ends 8% smaller than in the measured structure from which it began. The calculation leaves out thermal and zero-point expansion."]}, "run_times": {"this_property": ["r²SCAN+rVV10 single point with electric field gradients (58 atoms, 72 k-points): 18 s on 16 vCPUs (AMD EPYC).", "r²SCAN+rVV10 single point (58 atoms, 72 k-points): 35 s on 16 vCPUs (AMD EPYC).", "Together these used 14 vCPU-minutes."]}}